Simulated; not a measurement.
{"formula": "Y6As3P2Te", "space_group": "C2/m", "property": "electric field gradients and quadrupole couplings", "method": {"name": "r²SCAN", "program": "dft", "known_error": "In our tests on 74 crystals, 83 quadrupole couplings of various elements lay typically 10% from the measured ones, and within 25% four times in five, though small ones can be far off."}, "notes": ["The gradients are for atoms at rest. Vzz is the tensor's principal value of largest size. A coupling is the size of eQVzz/h, for the isotope's tabulated quadrupole moment Q (Stone, IAEA, INDC(NDS)-0833, 2021). A site's number counts its element's sites in the structure's order.", "Spin–orbit coupling is left out, which can move the gradients at and beside Te. In our tests it moved some heavy elements' by next to nothing, and Bi's in Bi₂Se₃ by over half."], "caution": "Some of these results are doubtful; see the notes after them.", "values": {"sites": {"Y1": {"Vzz_1e21_V_per_m2": -0.13, "asymmetry": 0.61}, "Y2": {"Vzz_1e21_V_per_m2": 1.0, "asymmetry": 0.1}, "Y3": {"Vzz_1e21_V_per_m2": -1.41, "asymmetry": 0.31}, "As1": {"Vzz_1e21_V_per_m2": 3.22, "asymmetry": 0.11, "Vzz_axis": "towards a neighbouring Y", "isotope": "75As", "quadrupole_coupling_size_MHz": 24.2, "highest_NQR_line_MHz": 12.1}, "As2": {"Vzz_1e21_V_per_m2": -1.98, "asymmetry": 0.31, "Vzz_axis": "towards a neighbouring Y", "isotope": "75As", "quadrupole_coupling_size_MHz": 14.9, "highest_NQR_line_MHz": 7.56}, "P": {"Vzz_1e21_V_per_m2": -0.24, "asymmetry": 0.45}, "Te": {"Vzz_1e21_V_per_m2": -1.48, "asymmetry": 0.94}}}, "structure": {"cell": {"a": 17.948, "b": 4.119, "c": 8.273, "beta": 103.12}, "sites": [["Y", "4i", 0.1695, 0, 0.0802], ["Y", "4i", 0.1748, 0, 0.5939], ["Y", "4i", 0.4966, 0, 0.2296], ["As", "2a", 0, 0, 0], ["As", "4i", 0.3365, 0, 0.6672], ["P", "4i", 0.3327, 0, 0.1658], ["Te", "2c", 0, 0, 0.5]], "relaxed_in": "r²SCAN", "starting_structure": "a calculated one from the Alexandria database"}, "ground_state": {"method": "r²SCAN", "program": "dft", "energy_above_hull_meV_per_atom": 22, "magnetic_order": "none"}, "notes_on_the_results": {"notes": ["By Löwdin's projections, As1's p orbital along the axis of Vzz holds 1.35 electrons, and the two across it 1.36 each on average; As2's p orbital along the axis of Vzz holds 1.37 electrons, and the two across it 1.37 each on average. These counts move charge from anions to cations, so they compare only between sites with like neighbours, and to about 0.03 electron. In our tests an imbalance of under 0.2 electron followed the gradient poorly.", "At Y1, Y2, Y3, P and Te, a coarser mesh of k-points may change the gradient by up to a quarter, or by 0.04 × 10²¹ V/m² where it is small.", "Where the asymmetry is near 1, Vzz's sign and axis say little."]}, "run_times": {"this_property": ["r²SCAN single point with electric field gradients, 2 runs (12 atoms): 11 s (288 k-points) and 24 s (756 k-points) on 16 vCPUs (AMD EPYC).", "r²SCAN single point (12 atoms, 288 k-points): 15 s on 16 vCPUs (AMD EPYC).", "Together these used 13 vCPU-minutes."]}}